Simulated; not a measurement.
{"formula": "InSb2O4Cl", "space_group": "P4/mmm", "property": "electric field gradients and quadrupole couplings", "method": {"name": "r²SCAN", "program": "dft", "known_error": "In our tests on 74 crystals, 83 quadrupole couplings of various elements lay typically 10% from the measured ones, and within 25% four times in five, though small ones can be far off."}, "notes": ["The gradients are for atoms at rest. Vzz is the tensor's principal value of largest size. A coupling is the size of eQVzz/h, for the isotope's tabulated quadrupole moment Q (Stone, IAEA, INDC(NDS)-0833, 2021).", "Spin–orbit coupling is left out, which can move the gradients at and beside In and Sb. In our tests it moved some heavy elements' by next to nothing, and Bi's in Bi₂Se₃ by over half.", "The remaining notes are on the crystal's structure and ground state.", "The gap of an oxide of Zn, Cd, In or tetravalent Sn in r²SCAN is often half the real one."], "caution": "Some of these results are doubtful; see the notes after them.", "values": {"sites": {"In": {"Vzz_1e21_V_per_m2": -1.67, "asymmetry": 0.0, "isotope": "115In", "quadrupole_coupling_size_MHz": 31.1, "highest_NQR_line_MHz": 5.18}, "Sb": {"Vzz_1e21_V_per_m2": -20.4, "asymmetry": 0.0, "isotope": "121Sb", "quadrupole_coupling_size_MHz": 268, "highest_NQR_line_MHz": 80.4}, "O": {"Vzz_1e21_V_per_m2": -4.81, "asymmetry": 0.92, "isotope": "17O", "quadrupole_coupling_size_MHz": 2.98, "highest_NQR_line_MHz": 0.798}, "Cl": {"Vzz_1e21_V_per_m2": 2.85, "asymmetry": 0.0, "Vzz_axis": "along c", "isotope": "35Cl", "quadrupole_coupling_size_MHz": 5.64, "highest_NQR_line_MHz": 2.82}}}, "structure": {"cell": {"a": 3.721, "c": 8.759}, "sites": [["In", "1a", 0, 0, 0], ["Sb", "2h", 0.5, 0.5, 0.2749], ["O", "4i", 0, 0.5, 0.1529], ["Cl", "1b", 0, 0, 0.5]], "relaxed_in": "r²SCAN", "starting_structure": "a calculated one, made by putting other elements into a structure from the Materials Project or the Crystallography Open Database and relaxing it with the learned potential PET-OMat"}, "ground_state": {"method": "r²SCAN", "program": "dft", "energy_above_hull_meV_per_atom": 16, "magnetic_order": "none"}, "notes_on_the_results": {"notes": ["By Löwdin's projections, Cl's p orbital along the axis of Vzz holds 1.84 electrons, and the two across it 1.87 each on average. These counts move charge from anions to cations, so they compare only between sites with like neighbours, and to about 0.03 electron. In our tests an imbalance of under 0.2 electron followed the gradient poorly.", "Where the asymmetry is near 1, Vzz's sign and axis say little."]}, "run_times": {"this_property": ["r²SCAN single point with electric field gradients (8 atoms, 294 k-points): 9 s on 4 vCPUs (Intel Xeon).", "r²SCAN single point (8 atoms, 294 k-points): 9 s on 4 vCPUs (Intel Xeon).", "Together these used 72 vCPU-seconds."]}}